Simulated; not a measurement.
{"material": "amorphous Mg₀.₈Si₀.₂O₁.₂ on GaN", "family": "amorphous insulators on GaN and silicon carbide", "design": {"channel": "GaN", "host": "Mg", "guest": "Si", "share": 0.2, "nitrogen": 0}, "what": "one periodic stack of amorphous Mg₀.₈Si₀.₂O₁.₂ and GaN(0001), with two interfaces", "formula": "Ga120Mg48H18N120O81Si12", "method": "Quenched from the melt with the learned potential PET-MAD, and partly relaxed in r²SCAN with the channel's inner planes held. The barriers use this stack's line-up, HSE06 edges for the channel, and dielectric-dependent PBE0 edges for the vibrating glass. The channel is two mirrored halves, whose backs are capped with hydrogen and face each other across a gap.", "check_against_measurements": {"summary": "Barriers for holes were compared with 18 photoemission values from three groups, mostly of simple oxides on GaN. A change of insulator within one group's values was 0.63 eV off, against 1.03 eV for predicting no change, but among the metal oxides alone it was hardly better than predicting no change. Barriers for electrons failed the same check (1.6 eV off, no better than no change), and oxynitrides, the interface's own dipole and the other properties are unchecked.", "properties": {"barrier for holes": {"bar": "missed, with an error in a change of 0.63 eV, where 0.5 was allowed and predicting no change gives 1.03", "least_change_taken_as_resolved": "0.65 eV"}}, "failed": {"barrier for electrons": "an error in a change of 1.63 eV, against a bar of 0.50 and 1.60 for predicting no change"}}, "known_limit": "Against 12 measured cases on GaN and SiC, ten of this method's conduction edges were within about 0.8 eV, as often high as low. MgO's was about 3 eV too low, and that of an oxide of Al and Ti 1.5 eV too high. So a change in the barrier for electrons between insulators was no better than predicting none.", "caveats": ["By our own rule, a cell is partly crystallised if its cations' strongest Bragg peak is over half a perfect crystal's. Glassy ones have 0.15 to 0.4 of it, and some lie between.", "The hybrid's gaps of these glasses can miss those of real films by about 2 eV either way. Silica's is 9.9 eV against a measured 8.9 (Afanas'ev and Stesmans, 2000), and MgO's barriers on GaN are 2.3 eV for holes and 0.1 for electrons, against a measured 1.2 and 2.8 (Supardan and colleagues, 2019)."], "why_null": "On GaN, this method put the conduction edge about 3 eV too low for MgO, and 1.5 eV too high for an oxide of Al and Ti, so it gives no barrier for electrons for insulators like those.", "against_photoemission": "This very pair wasn't compared. In the check's MgO on GaN, the insulator's conduction edge over the channel's valence edge is 2.91 eV below one group's measured value, and the barrier for holes is 1.12 eV above one group's measured value. This design may miss by another amount.", "quench_ps": 14.1, "partly_crystallised": false, "strongest_bragg_peak_of_the_cations": 0.199, "barriers_ev": {"electrons": null, "holes": 1.522}, "r2scan_gap_at_one_k_point_ev": 1.932, "largest_force_left_ev_angstrom": 0.079, "structure_from_learned_potential": {"lattice_angstrom": [[9.567, 5.524, 0.0], [-9.567, 5.524, 0.0], [0.0, 0.0, 47.007]], "sites_fractional": [["Ga", 0.0024, 0.4989, 0.5932], ["Ga", 0.1667, 0.829, 0.6023], ["Ga", 0.0001, 0.9981, 0.5899], ["Ga", 0.1659, 0.3368, 0.5971], ["Ga", 0.335, 0.6663, 0.5928], ["Ga", 0.3346, 0.1656, 0.597], ["Ga", 0.5013, 0.4982, 0.5975], ["Ga", 0.6642, 0.8269, 0.5972], ["Ga", 0.4981, 0.9974, 0.5976], ["Ga", 0.6654, 0.3286, 0.5952], ["Ga", 0.8308, 0.6648, 0.5969], ["Ga", 0.8322, 0.1609, 0.5978], ["N", 0.1673, 0.6696, 0.5826], ["N", 0.3292, 0.9949, 0.5843], ["N", 0.1655, 0.1696, 0.5838], ["N", 0.3325, 0.4962, 0.5825], ["N", 0.5021, 0.8337, 0.5828], ["N", 0.4995, 0.3312, 0.5827], ["N", 0.6656, 0.6639, 0.5825], ["N", 0.831, 0.9941, 0.5828], ["N", 0.6666, 0.1599, 0.5829], ["N", 0.8351, 0.4996, 0.5826], ["N", 0.0032, 0.8318, 0.5844], ["N", 0.9981, 0.3281, 0.583], ["Ga", 0.1668, 0.6685, 0.5412], ["Ga", 0.3325, 0.9985, 0.5427], ["Ga", 0.1685, 0.1689, 0.5411], ["Ga", 0.3337, 0.4991, 0.5412], ["Ga", 0.5011, 0.8346, 0.5414], ["Ga", 0.5001, 0.3334, 0.5416], ["Ga", 0.6662, 0.6662, 0.5416], ["Ga", 0.8312, 0.9992, 0.5409], ["Ga", 0.6663, 0.1653, 0.5417], ["Ga", 0.8329, 0.4998, 0.5413], ["Ga", 0.0011, 0.831, 0.5416], ["Ga", 0.9996, 0.3319, 0.5413], ["N", 0.0, 0.5, 0.528], ["N", 0.1667, 0.8333, 0.528], ["N", 0.0, 0.0, 0.528], ["N", 0.1667, 0.3333, 0.528], ["N", 0.3333, 0.6667, 0.528], ["N", 0.3333, 0.1667, 0.528], ["N", 0.5, 0.5, 0.528], ["N", 0.6667, 0.8333, 0.528], ["N", 0.5, 0.0, 0.528], ["N", 0.6667, 0.3333, 0.528], ["N", 0.8333, 0.6667, 0.528], ["N", 0.8333, 0.1667, 0.528], ["Ga", 0.0, 0.5, 0.4864], ["Ga", 0.1667, 0.8333, 0.4864], ["Ga", 0.0, 0.0, 0.4864], ["Ga", 0.1667, 0.3333, 0.4864], ["Ga", 0.3333, 0.6667, 0.4864], ["Ga", 0.3333, 0.1667, 0.4864], ["Ga", 0.5, 0.5, 0.4864], ["Ga", 0.6667, 0.8333, 0.4864], ["Ga", 0.5, 0.0, 0.4864], ["Ga", 0.6667, 0.3333, 0.4864], ["Ga", 0.8333, 0.6667, 0.4864], ["Ga", 0.8333, 0.1667, 0.4864], ["N", 0.1667, 0.6667, 0.4728], ["N", 0.3333, 1.0, 0.4728], ["N", 0.1667, 0.1667, 0.4728], ["N", 0.3333, 0.5, 0.4728], ["N", 0.5, 0.8333, 0.4728], ["N", 0.5, 0.3333, 0.4728], ["N", 0.6667, 0.6667, 0.4728], ["N", 0.8333, 1.0, 0.4728], ["N", 0.6667, 0.1667, 0.4728], ["N", 0.8333, 0.5, 0.4728], ["N", 0.0, 0.8333, 0.4728], ["N", 1.0, 0.3333, 0.4728], ["Ga", 0.1667, 0.6667, 0.4311], ["Ga", 0.3333, 1.0, 0.4311], ["Ga", 0.1667, 0.1667, 0.4311], ["Ga", 0.3333, 0.5, 0.4311], ["Ga", 0.5, 0.8333, 0.4311], ["Ga", 0.5, 0.3333, 0.4311], ["Ga", 0.6667, 0.6667, 0.4311], ["Ga", 0.8333, 1.0, 0.4311], ["Ga", 0.6667, 0.1667, 0.4311], ["Ga", 0.8333, 0.5, 0.4311], ["Ga", 0.0, 0.8333, 0.4311], ["Ga", 1.0, 0.3333, 0.4311], ["N", 0.0, 0.5, 0.4175], ["N", 0.1667, 0.8333, 0.4175], ["N", 0.0, 0.0, 0.4175], ["N", 0.1667, 0.3333, 0.4175], ["N", 0.3333, 0.6667, 0.4175], ["N", 0.3333, 0.1667, 0.4175], ["N", 0.5, 0.5, 0.4175], ["N", 0.6667, 0.8333, 0.4175], ["N", 0.5, 0.0, 0.4175], ["N", 0.6667, 0.3333, 0.4175], ["N", 0.8333, 0.6667, 0.4175], ["N", 0.8333, 0.1667, 0.4175], ["Ga", 0.0, 0.5, 0.3759], ["Ga", 0.1667, 0.8333, 0.3759], ["Ga", 0.0, 0.0, 0.3759], ["Ga", 0.1667, 0.3333, 0.3759], ["Ga", 0.3333, 0.6667, 0.3759], ["Ga", 0.3333, 0.1667, 0.3759], ["Ga", 0.5, 0.5, 0.3759], ["Ga", 0.6667, 0.8333, 0.3759], ["Ga", 0.5, 0.0, 0.3759], ["Ga", 0.6667, 0.3333, 0.3759], ["Ga", 0.8333, 0.6667, 0.3759], ["Ga", 0.8333, 0.1667, 0.3759], ["N", 0.1667, 0.6667, 0.3623], ["N", 0.3333, 1.0, 0.3623], ["N", 0.1667, 0.1667, 0.3623], ["N", 0.3333, 0.5, 0.3623], ["N", 0.5, 0.8333, 0.3623], ["N", 0.5, 0.3333, 0.3623], ["N", 0.6667, 0.6667, 0.3623], ["N", 0.8333, 1.0, 0.3623], ["N", 0.6667, 0.1667, 0.3623], ["N", 0.8333, 0.5, 0.3623], ["N", 0.0, 0.8333, 0.3623], ["N", 1.0, 0.3333, 0.3623], ["H", 0.3333, 1.0, 0.3406], ["H", 0.1667, 0.1667, 0.3406], ["H", 0.3333, 0.5, 0.3406], ["H", 0.5, 0.8333, 0.3406], ["H", 0.6667, 0.6667, 0.3406], ["H", 0.6667, 0.1667, 0.3406], ["H", 0.8333, 0.5, 0.3406], ["H", 0.0, 0.8333, 0.3406], ["H", 1.0, 0.3333, 0.3406], ["Ga", 0.9981, 0.5005, 0.0013], ["Ga", 0.1638, 0.8306, 0.9984], ["Ga", 0.0034, 0.0067, 0.9974], ["Ga", 0.1669, 0.3357, 0.9996], ["Ga", 0.3334, 0.6682, 0.9981], ["Ga", 0.337, 0.1681, 0.0], ["Ga", 0.5009, 0.5025, 0.0009], ["Ga", 0.6649, 0.8328, 0.9995], ["Ga", 0.5002, 0.9984, 0.0008], ["Ga", 0.6646, 0.3338, 0.0032], ["Ga", 0.8323, 0.6683, 0.0025], ["Ga", 0.8316, 0.1684, 0.0008], ["N", 0.1664, 0.6666, 0.0132], ["N", 0.3309, 0.9955, 0.0125], ["N", 0.1682, 0.1693, 0.0133], ["N", 0.3323, 0.5025, 0.0134], ["N", 0.4986, 0.8321, 0.0136], ["N", 0.4999, 0.3355, 0.0151], ["N", 0.6678, 0.6696, 0.0146], ["N", 0.8341, 0.0022, 0.0125], ["N", 0.6653, 0.1657, 0.015], ["N", 0.8327, 0.5005, 0.0148], ["N", 0.0018, 0.8387, 0.0127], ["N", 0.9987, 0.3341, 0.0133], ["Ga", 0.1677, 0.6673, 0.0549], ["Ga", 0.3327, 0.9992, 0.0547], ["Ga", 0.1666, 0.1669, 0.0547], ["Ga", 0.333, 0.5006, 0.0549], ["Ga", 0.4997, 0.8326, 0.055], ["Ga", 0.4994, 0.3336, 0.0559], ["Ga", 0.6665, 0.6671, 0.0557], ["Ga", 0.8338, 0.9999, 0.0546], ["Ga", 0.6666, 0.166, 0.056], ["Ga", 0.8335, 0.5001, 0.0561], ["Ga", 0.0013, 0.8353, 0.0547], ["Ga", 0.0002, 0.3333, 0.0553], ["N", 0.0, 0.5, 0.0689], ["N", 0.1667, 0.8333, 0.0689], ["N", 0.0, 0.0, 0.0689], ["N", 0.1667, 0.3333, 0.0689], ["N", 0.3333, 0.6667, 0.0689], ["N", 0.3333, 0.1667, 0.0689], ["N", 0.5, 0.5, 0.0689], ["N", 0.6667, 0.8333, 0.0689], ["N", 0.5, 0.0, 0.0689], ["N", 0.6667, 0.3333, 0.0689], ["N", 0.8333, 0.6667, 0.0689], ["N", 0.8333, 0.1667, 0.0689], ["Ga", 0.0, 0.5, 0.1105], ["Ga", 0.1667, 0.8333, 0.1105], ["Ga", 0.0, 0.0, 0.1105], ["Ga", 0.1667, 0.3333, 0.1105], ["Ga", 0.3333, 0.6667, 0.1105], ["Ga", 0.3333, 0.1667, 0.1105], ["Ga", 0.5, 0.5, 0.1105], ["Ga", 0.6667, 0.8333, 0.1105], ["Ga", 0.5, 0.0, 0.1105], ["Ga", 0.6667, 0.3333, 0.1105], ["Ga", 0.8333, 0.6667, 0.1105], ["Ga", 0.8333, 0.1667, 0.1105], ["N", 0.1667, 0.6667, 0.1241], ["N", 0.3333, 1.0, 0.1241], ["N", 0.1667, 0.1667, 0.1241], ["N", 0.3333, 0.5, 0.1241], ["N", 0.5, 0.8333, 0.1241], ["N", 0.5, 0.3333, 0.1241], ["N", 0.6667, 0.6667, 0.1241], ["N", 0.8333, 1.0, 0.1241], ["N", 0.6667, 0.1667, 0.1241], ["N", 0.8333, 0.5, 0.1241], ["N", 0.0, 0.8333, 0.1241], ["N", 1.0, 0.3333, 0.1241], ["Ga", 0.1667, 0.6667, 0.1658], ["Ga", 0.3333, 1.0, 0.1658], ["Ga", 0.1667, 0.1667, 0.1658], ["Ga", 0.3333, 0.5, 0.1658], ["Ga", 0.5, 0.8333, 0.1658], ["Ga", 0.5, 0.3333, 0.1658], ["Ga", 0.6667, 0.6667, 0.1658], ["Ga", 0.8333, 1.0, 0.1658], ["Ga", 0.6667, 0.1667, 0.1658], ["Ga", 0.8333, 0.5, 0.1658], ["Ga", 0.0, 0.8333, 0.1658], ["Ga", 1.0, 0.3333, 0.1658], ["N", 0.0, 0.5, 0.1794], ["N", 0.1667, 0.8333, 0.1794], ["N", 0.0, 0.0, 0.1794], ["N", 0.1667, 0.3333, 0.1794], ["N", 0.3333, 0.6667, 0.1794], ["N", 0.3333, 0.1667, 0.1794], ["N", 0.5, 0.5, 0.1794], ["N", 0.6667, 0.8333, 0.1794], ["N", 0.5, 0.0, 0.1794], ["N", 0.6667, 0.3333, 0.1794], ["N", 0.8333, 0.6667, 0.1794], ["N", 0.8333, 0.1667, 0.1794], ["Ga", 0.0, 0.5, 0.221], ["Ga", 0.1667, 0.8333, 0.221], ["Ga", 0.0, 0.0, 0.221], ["Ga", 0.1667, 0.3333, 0.221], ["Ga", 0.3333, 0.6667, 0.221], ["Ga", 0.3333, 0.1667, 0.221], ["Ga", 0.5, 0.5, 0.221], ["Ga", 0.6667, 0.8333, 0.221], ["Ga", 0.5, 0.0, 0.221], ["Ga", 0.6667, 0.3333, 0.221], ["Ga", 0.8333, 0.6667, 0.221], ["Ga", 0.8333, 0.1667, 0.221], ["N", 0.1667, 0.6667, 0.2346], ["N", 0.3333, 1.0, 0.2346], ["N", 0.1667, 0.1667, 0.2346], ["N", 0.3333, 0.5, 0.2346], ["N", 0.5, 0.8333, 0.2346], ["N", 0.5, 0.3333, 0.2346], ["N", 0.6667, 0.6667, 0.2346], ["N", 0.8333, 1.0, 0.2346], ["N", 0.6667, 0.1667, 0.2346], ["N", 0.8333, 0.5, 0.2346], ["N", 0.0, 0.8333, 0.2346], ["N", 1.0, 0.3333, 0.2346], ["H", 0.3333, 1.0, 0.2563], ["H", 0.1667, 0.1667, 0.2563], ["H", 0.3333, 0.5, 0.2563], ["H", 0.5, 0.8333, 0.2563], ["H", 0.6667, 0.6667, 0.2563], ["H", 0.6667, 0.1667, 0.2563], ["H", 0.8333, 0.5, 0.2563], ["H", 0.0, 0.8333, 0.2563], ["H", 1.0, 0.3333, 0.2563], ["Mg", 0.9534, 0.265, 0.6659], ["O", 0.742, 0.4005, 0.7346], ["Si", 0.7361, 0.1427, 0.897], ["O", 0.1801, 0.434, 0.8083], ["O", 0.1508, 0.0927, 0.8392], ["Si", 0.6596, 0.1718, 0.9514], ["O", 0.8186, 0.812, 0.9157], ["O", 0.3413, 0.677, 0.9587], ["Mg", 0.6004, 0.0541, 0.7069], ["O", 0.9092, 0.1063, 0.8249], ["Mg", 0.6885, 0.8288, 0.8899], ["Mg", 0.4261, 0.7781, 0.7435], ["O", 0.5303, 0.1667, 0.7922], ["Mg", 0.5756, 0.3458, 0.7606], ["Si", 0.1861, 0.4918, 0.7161], ["Mg", 0.6783, 0.6583, 0.9399], ["Si", 0.8526, 0.4749, 0.8346], ["O", 0.6625, 0.9819, 0.8005], ["O", 0.0501, 0.3412, 0.7015], ["O", 0.6818, 0.1248, 0.8637], ["O", 0.6522, 0.6205, 0.6969], ["O", 0.1914, 0.0906, 0.893], ["Mg", 0.3493, 0.1432, 0.8096], ["Mg", 0.0449, 0.4015, 0.8789], ["O", 0.9806, 0.6464, 0.7649], ["Mg", 0.0258, 0.2209, 0.7404], ["O", 0.6898, 0.4113, 0.8457], ["Si", 0.181, 0.5302, 0.6466], ["O", 0.3624, 0.0558, 0.8498], ["O", 0.8941, 0.2724, 0.903], ["Mg", 0.641, 0.2156, 0.8294], ["O", 0.7721, 0.1933, 0.6866], ["Mg", 0.6345, 0.1692, 0.6564], ["O", 0.6658, 0.8275, 0.9607], ["O", 0.7199, 0.4775, 0.7886], ["Si", 0.9737, 0.6485, 0.9495], ["Si", 0.2146, 0.0245, 0.8638], ["O", 0.8919, 0.517, 0.6841], ["O", 0.0897, 0.2598, 0.8629], ["O", 0.8473, 0.1372, 0.6357], ["Mg", 0.423, 0.8969, 0.8662], ["O", 0.1772, 0.5027, 0.9097], ["O", 0.8407, 0.6533, 0.9628], ["O", 0.978, 0.6426, 0.9153], ["O", 0.3745, 0.8144, 0.9043], ["O", 0.6421, 0.7788, 0.7499], ["O", 0.2734, 0.708, 0.8475], ["O", 0.9022, 0.9679, 0.8689], ["Mg", 0.2182, 0.6922, 0.9286], ["O", 0.9376, 0.8963, 0.7855], ["Mg", 0.4821, 0.8149, 0.6537], ["Mg", 0.9896, 0.8838, 0.8967], ["Si", 0.5529, 0.6436, 0.7711], ["O", 0.501, 0.492, 0.7558], ["O", 0.8222, 0.6505, 0.6351], ["Mg", 0.2398, 0.2915, 0.8887], ["O", 0.0387, 0.0439, 0.7389], ["O", 0.2587, 0.8068, 0.7488], ["Mg", 0.3022, 0.633, 0.8128], ["O", 0.6889, 0.3244, 0.6328], ["Mg", 0.8093, 0.4855, 0.8967], ["Mg", 0.8677, 0.6883, 0.7912], ["Mg", 0.3809, 0.6535, 0.881], ["O", 0.6505, 0.8134, 0.6362], ["O", 0.8727, 0.9222, 0.6874], ["Mg", 0.3173, 0.0117, 0.6561], ["Mg", 0.1995, 0.1911, 0.946], ["Mg", 0.2827, 0.3843, 0.777], ["O", 0.1805, 0.5793, 0.6785], ["Si", 0.0974, 0.7027, 0.7404], ["O", 0.6468, 0.3019, 0.964], ["O", 0.4901, 0.989, 0.6371], ["O", 0.1268, 0.7805, 0.9589], ["Mg", 0.0419, 0.9471, 0.7052], ["Mg", 0.7002, 0.8121, 0.7093], ["Mg", 0.7865, 0.5631, 0.7105], ["Mg", 0.8711, 0.3646, 0.7117], ["O", 0.4223, 0.1903, 0.7366], ["O", 0.4881, 0.1312, 0.6854], ["Mg", 0.5111, 0.8328, 0.9366], ["O", 0.4957, 0.5, 0.6359], ["O", 0.0278, 0.5007, 0.6333], ["Mg", 0.5037, 0.491, 0.8955], ["Mg", 0.3427, 0.5082, 0.9414], ["O", 0.9429, 0.493, 0.8646], ["Mg", 0.665, 0.1073, 0.7728], ["O", 0.9395, 0.6369, 0.8248], ["O", 0.4139, 0.6535, 0.779], ["O", 0.5206, 0.6637, 0.9112], ["O", 0.0126, 0.0385, 0.9584], ["O", 0.2179, 0.0278, 0.7793], ["Si", 0.0766, 0.035, 0.7725], ["Mg", 0.3717, 0.0149, 0.7581], ["Mg", 0.2596, 0.3535, 0.8335], ["O", 0.3502, 0.3509, 0.9208], ["Mg", 0.0932, 0.6937, 0.8532], ["O", 0.322, 0.6572, 0.6325], ["Si", 0.0047, 0.0988, 0.8494], ["O", 0.5958, 0.8916, 0.6878], ["O", 0.358, 0.6091, 0.7144], ["Mg", 0.665, 0.6503, 0.6544], ["O", 0.9831, 0.5089, 0.9606], ["O", 0.714, 0.998, 0.9108], ["O", 0.3733, 0.4617, 0.8651], ["O", 0.8537, 0.3532, 0.8148], ["O", 0.2052, 0.3958, 0.7411], ["O", 0.5617, 0.8255, 0.8598], ["Mg", 0.8311, 0.9643, 0.9405], ["Mg", 0.5918, 0.4758, 0.8166], ["Mg", 0.7085, 0.9849, 0.8396], ["O", 0.3936, 0.3412, 0.808], ["O", 0.0994, 0.1889, 0.7821], ["O", 0.1086, 0.8599, 0.8683], ["O", 0.3159, 0.1643, 0.635], ["O", 0.1605, 0.3448, 0.9601], ["O", 0.651, 0.4804, 0.9136], ["O", 0.5401, 0.0153, 0.9612], ["Mg", 0.3504, 0.3343, 0.6535], ["O", 0.0881, 0.5542, 0.7297], ["Mg", 0.01, 0.3616, 0.94], ["O", 0.2356, 0.0485, 0.6922], ["Mg", 0.0745, 0.6885, 0.6765], ["Mg", 0.9824, 0.2744, 0.7996], ["Mg", 0.4606, 0.5004, 0.7145], ["Mg", 0.8387, 0.4922, 0.6461], ["Mg", 0.5071, 0.3453, 0.9435], ["O", 0.6426, 0.1879, 0.917], ["Si", 0.3857, 0.1776, 0.7032], ["O", 0.1745, 0.3774, 0.6398], ["Mg", 0.7696, 0.9741, 0.6624], ["O", 0.8765, 0.2544, 0.7609], ["O", 0.168, 0.8244, 0.6417], ["O", 0.0444, 0.7632, 0.7135], ["O", 0.3497, 0.1782, 0.962], ["Mg", 0.7585, 0.8899, 0.787], ["O", 0.6564, 0.676, 0.7985], ["O", 0.3987, 0.326, 0.6927], ["O", 0.816, 0.1923, 0.9602], ["O", 0.5319, 0.9892, 0.744], ["Mg", 0.8558, 0.4342, 0.7706], ["O", 0.5126, 0.5116, 0.9625]]}, "structure_after_r2scan": {"lattice_angstrom": [[9.567, 5.524, 0.0], [-9.567, 5.524, 0.0], [0.0, 0.0, 47.007]], "sites_fractional": [["Ga", 0.0002, 0.4994, 0.594], ["Ga", 0.1658, 0.8309, 0.6025], ["Ga", 0.9995, 0.0002, 0.5908], ["Ga", 0.1658, 0.3388, 0.5976], ["Ga", 0.3343, 0.6678, 0.5936], ["Ga", 0.3344, 0.1677, 0.5969], ["Ga", 0.5015, 0.5002, 0.5977], ["Ga", 0.6627, 0.8288, 0.5975], ["Ga", 0.497, 0.9999, 0.598], ["Ga", 0.6659, 0.3308, 0.5957], ["Ga", 0.83, 0.667, 0.5973], ["Ga", 0.833, 0.1626, 0.5985], ["N", 0.1658, 0.6696, 0.5831], ["N", 0.3282, 0.9965, 0.5843], ["N", 0.1649, 0.1714, 0.5839], ["N", 0.3323, 0.4984, 0.5828], ["N", 0.5003, 0.8353, 0.583], ["N", 0.5003, 0.3334, 0.5827], ["N", 0.6653, 0.6665, 0.5826], ["N", 0.8302, 0.9956, 0.5831], ["N", 0.6671, 0.1621, 0.5834], ["N", 0.8346, 0.5016, 0.5828], ["N", 0.0025, 0.8335, 0.5846], ["N", 0.9981, 0.3303, 0.5833], ["Ga", 0.1666, 0.6684, 0.5417], ["Ga", 0.3323, 0.9986, 0.5427], ["Ga", 0.1682, 0.1691, 0.5413], ["Ga", 0.3337, 0.4994, 0.5415], ["Ga", 0.5008, 0.8347, 0.5416], ["Ga", 0.5004, 0.3339, 0.5417], ["Ga", 0.6662, 0.6665, 0.5418], ["Ga", 0.8311, 0.9993, 0.5413], ["Ga", 0.6664, 0.1656, 0.5421], ["Ga", 0.833, 0.5001, 0.5415], ["Ga", 0.001, 0.8314, 0.542], ["Ga", 0.9996, 0.3322, 0.5417], ["N", 0.0, 0.5, 0.528], ["N", 0.1667, 0.8333, 0.528], ["N", 0.0, 0.0, 0.528], ["N", 0.1667, 0.3333, 0.528], ["N", 0.3333, 0.6667, 0.528], ["N", 0.3333, 0.1667, 0.528], ["N", 0.5, 0.5, 0.528], ["N", 0.6667, 0.8333, 0.528], ["N", 0.5, 0.0, 0.528], ["N", 0.6667, 0.3333, 0.528], ["N", 0.8333, 0.6667, 0.528], ["N", 0.8333, 0.1667, 0.528], ["Ga", 0.0, 0.5, 0.4864], ["Ga", 0.1667, 0.8333, 0.4864], ["Ga", 0.0, 0.0, 0.4864], ["Ga", 0.1667, 0.3333, 0.4864], ["Ga", 0.3333, 0.6667, 0.4864], ["Ga", 0.3333, 0.1667, 0.4864], ["Ga", 0.5, 0.5, 0.4864], ["Ga", 0.6667, 0.8333, 0.4864], ["Ga", 0.5, 0.0, 0.4864], ["Ga", 0.6667, 0.3333, 0.4864], ["Ga", 0.8333, 0.6667, 0.4864], ["Ga", 0.8333, 0.1667, 0.4864], ["N", 0.1667, 0.6667, 0.4728], ["N", 0.3333, 1.0, 0.4728], ["N", 0.1667, 0.1667, 0.4728], ["N", 0.3333, 0.5, 0.4728], ["N", 0.5, 0.8333, 0.4728], ["N", 0.5, 0.3333, 0.4728], ["N", 0.6667, 0.6667, 0.4728], ["N", 0.8333, 1.0, 0.4728], ["N", 0.6667, 0.1667, 0.4728], ["N", 0.8333, 0.5, 0.4728], ["N", 0.0, 0.8333, 0.4728], ["N", 1.0, 0.3333, 0.4728], ["Ga", 0.1667, 0.6667, 0.4311], ["Ga", 0.3333, 1.0, 0.4311], ["Ga", 0.1667, 0.1667, 0.4311], ["Ga", 0.3333, 0.5, 0.4311], ["Ga", 0.5, 0.8333, 0.4311], ["Ga", 0.5, 0.3333, 0.4311], ["Ga", 0.6667, 0.6667, 0.4311], ["Ga", 0.8333, 1.0, 0.4311], ["Ga", 0.6667, 0.1667, 0.4311], ["Ga", 0.8333, 0.5, 0.4311], ["Ga", 0.0, 0.8333, 0.4311], ["Ga", 1.0, 0.3333, 0.4311], ["N", 0.0, 0.5, 0.4175], ["N", 0.1667, 0.8333, 0.4175], ["N", 0.0, 0.0, 0.4175], ["N", 0.1667, 0.3333, 0.4175], ["N", 0.3333, 0.6667, 0.4175], ["N", 0.3333, 0.1667, 0.4175], ["N", 0.5, 0.5, 0.4175], ["N", 0.6667, 0.8333, 0.4175], ["N", 0.5, 0.0, 0.4175], ["N", 0.6667, 0.3333, 0.4175], ["N", 0.8333, 0.6667, 0.4175], ["N", 0.8333, 0.1667, 0.4175], ["Ga", 0.0, 0.5, 0.3759], ["Ga", 0.1667, 0.8333, 0.3759], ["Ga", 0.0, 0.0, 0.3759], ["Ga", 0.1667, 0.3333, 0.3759], ["Ga", 0.3333, 0.6667, 0.3759], ["Ga", 0.3333, 0.1667, 0.3759], ["Ga", 0.5, 0.5, 0.3759], ["Ga", 0.6667, 0.8333, 0.3759], ["Ga", 0.5, 0.0, 0.3759], ["Ga", 0.6667, 0.3333, 0.3759], ["Ga", 0.8333, 0.6667, 0.3759], ["Ga", 0.8333, 0.1667, 0.3759], ["N", 0.1667, 0.6667, 0.3623], ["N", 0.3333, 1.0, 0.3623], ["N", 0.1667, 0.1667, 0.3623], ["N", 0.3333, 0.5, 0.3623], ["N", 0.5, 0.8333, 0.3623], ["N", 0.5, 0.3333, 0.3623], ["N", 0.6667, 0.6667, 0.3623], ["N", 0.8333, 1.0, 0.3623], ["N", 0.6667, 0.1667, 0.3623], ["N", 0.8333, 0.5, 0.3623], ["N", 0.0, 0.8333, 0.3623], ["N", 1.0, 0.3333, 0.3623], ["H", 0.3333, 1.0, 0.3406], ["H", 0.1667, 0.1667, 0.3406], ["H", 0.3333, 0.5, 0.3406], ["H", 0.5, 0.8333, 0.3406], ["H", 0.6667, 0.6667, 0.3406], ["H", 0.6667, 0.1667, 0.3406], ["H", 0.8333, 0.5, 0.3406], ["H", 0.0, 0.8333, 0.3406], ["H", 1.0, 0.3333, 0.3406], ["Ga", 0.9998, 0.5004, 0.0019], ["Ga", 0.1653, 0.831, 0.9989], ["Ga", 0.0056, 0.0074, 0.9969], ["Ga", 0.1672, 0.3324, 0.9988], ["Ga", 0.3332, 0.6669, 0.9978], ["Ga", 0.3378, 0.1691, 0.9992], ["Ga", 0.505, 0.5031, 0.001], ["Ga", 0.6665, 0.8332, 0.999], ["Ga", 0.5001, 0.9966, 0.0016], ["Ga", 0.6659, 0.3332, 0.0033], ["Ga", 0.8344, 0.6685, 0.0018], ["Ga", 0.8319, 0.1679, 0.0005], ["N", 0.1684, 0.6667, 0.0136], ["N", 0.3322, 0.9971, 0.0126], ["N", 0.1697, 0.1687, 0.0133], ["N", 0.3336, 0.501, 0.0128], ["N", 0.499, 0.8299, 0.0136], ["N", 0.5014, 0.3351, 0.015], ["N", 0.6708, 0.671, 0.0144], ["N", 0.8354, 0.0026, 0.0123], ["N", 0.6665, 0.1651, 0.0151], ["N", 0.8336, 0.5006, 0.0148], ["N", 0.0026, 0.8387, 0.0127], ["N", 0.9998, 0.333, 0.0132], ["Ga", 0.1681, 0.6674, 0.055], ["Ga", 0.3327, 0.9996, 0.0547], ["Ga", 0.1668, 0.1668, 0.0545], ["Ga", 0.3329, 0.5002, 0.0544], ["Ga", 0.4997, 0.832, 0.0549], ["Ga", 0.4993, 0.3334, 0.0557], ["Ga", 0.6671, 0.6675, 0.0554], ["Ga", 0.834, 1.0, 0.0543], ["Ga", 0.6669, 0.1661, 0.056], ["Ga", 0.8334, 0.5003, 0.056], ["Ga", 0.001, 0.8354, 0.0545], ["Ga", 0.0004, 0.3329, 0.0551], ["N", 0.0, 0.5, 0.0689], ["N", 0.1667, 0.8333, 0.0689], ["N", 0.0, 0.0, 0.0689], ["N", 0.1667, 0.3333, 0.0689], ["N", 0.3333, 0.6667, 0.0689], ["N", 0.3333, 0.1667, 0.0689], ["N", 0.5, 0.5, 0.0689], ["N", 0.6667, 0.8333, 0.0689], ["N", 0.5, 0.0, 0.0689], ["N", 0.6667, 0.3333, 0.0689], ["N", 0.8333, 0.6667, 0.0689], ["N", 0.8333, 0.1667, 0.0689], ["Ga", 0.0, 0.5, 0.1105], ["Ga", 0.1667, 0.8333, 0.1105], ["Ga", 0.0, 0.0, 0.1105], ["Ga", 0.1667, 0.3333, 0.1105], ["Ga", 0.3333, 0.6667, 0.1105], ["Ga", 0.3333, 0.1667, 0.1105], ["Ga", 0.5, 0.5, 0.1105], ["Ga", 0.6667, 0.8333, 0.1105], ["Ga", 0.5, 0.0, 0.1105], ["Ga", 0.6667, 0.3333, 0.1105], ["Ga", 0.8333, 0.6667, 0.1105], ["Ga", 0.8333, 0.1667, 0.1105], ["N", 0.1667, 0.6667, 0.1241], ["N", 0.3333, 1.0, 0.1241], ["N", 0.1667, 0.1667, 0.1241], ["N", 0.3333, 0.5, 0.1241], ["N", 0.5, 0.8333, 0.1241], ["N", 0.5, 0.3333, 0.1241], ["N", 0.6667, 0.6667, 0.1241], ["N", 0.8333, 1.0, 0.1241], ["N", 0.6667, 0.1667, 0.1241], ["N", 0.8333, 0.5, 0.1241], ["N", 0.0, 0.8333, 0.1241], ["N", 1.0, 0.3333, 0.1241], ["Ga", 0.1667, 0.6667, 0.1658], ["Ga", 0.3333, 1.0, 0.1658], ["Ga", 0.1667, 0.1667, 0.1658], ["Ga", 0.3333, 0.5, 0.1658], ["Ga", 0.5, 0.8333, 0.1658], ["Ga", 0.5, 0.3333, 0.1658], ["Ga", 0.6667, 0.6667, 0.1658], ["Ga", 0.8333, 1.0, 0.1658], ["Ga", 0.6667, 0.1667, 0.1658], ["Ga", 0.8333, 0.5, 0.1658], ["Ga", 0.0, 0.8333, 0.1658], ["Ga", 1.0, 0.3333, 0.1658], ["N", 0.0, 0.5, 0.1794], ["N", 0.1667, 0.8333, 0.1794], ["N", 0.0, 0.0, 0.1794], ["N", 0.1667, 0.3333, 0.1794], ["N", 0.3333, 0.6667, 0.1794], ["N", 0.3333, 0.1667, 0.1794], ["N", 0.5, 0.5, 0.1794], ["N", 0.6667, 0.8333, 0.1794], ["N", 0.5, 0.0, 0.1794], ["N", 0.6667, 0.3333, 0.1794], ["N", 0.8333, 0.6667, 0.1794], ["N", 0.8333, 0.1667, 0.1794], ["Ga", 0.0, 0.5, 0.221], ["Ga", 0.1667, 0.8333, 0.221], ["Ga", 0.0, 0.0, 0.221], ["Ga", 0.1667, 0.3333, 0.221], ["Ga", 0.3333, 0.6667, 0.221], ["Ga", 0.3333, 0.1667, 0.221], ["Ga", 0.5, 0.5, 0.221], ["Ga", 0.6667, 0.8333, 0.221], ["Ga", 0.5, 0.0, 0.221], ["Ga", 0.6667, 0.3333, 0.221], ["Ga", 0.8333, 0.6667, 0.221], ["Ga", 0.8333, 0.1667, 0.221], ["N", 0.1667, 0.6667, 0.2346], ["N", 0.3333, 1.0, 0.2346], ["N", 0.1667, 0.1667, 0.2346], ["N", 0.3333, 0.5, 0.2346], ["N", 0.5, 0.8333, 0.2346], ["N", 0.5, 0.3333, 0.2346], ["N", 0.6667, 0.6667, 0.2346], ["N", 0.8333, 1.0, 0.2346], ["N", 0.6667, 0.1667, 0.2346], ["N", 0.8333, 0.5, 0.2346], ["N", 0.0, 0.8333, 0.2346], ["N", 1.0, 0.3333, 0.2346], ["H", 0.3333, 1.0, 0.2563], ["H", 0.1667, 0.1667, 0.2563], ["H", 0.3333, 0.5, 0.2563], ["H", 0.5, 0.8333, 0.2563], ["H", 0.6667, 0.6667, 0.2563], ["H", 0.6667, 0.1667, 0.2563], ["H", 0.8333, 0.5, 0.2563], ["H", 0.0, 0.8333, 0.2563], ["H", 1.0, 0.3333, 0.2563], ["Mg", 0.9389, 0.2797, 0.6661], ["O", 0.7179, 0.3919, 0.7354], ["Si", 0.719, 0.1535, 0.8961], ["O", 0.1706, 0.4522, 0.8074], ["O", 0.1535, 0.1228, 0.8399], ["Si", 0.6521, 0.1636, 0.9517], ["O", 0.8317, 0.8278, 0.9152], ["O", 0.3397, 0.6694, 0.9581], ["Mg", 0.5922, 0.0623, 0.7076], ["O", 0.9058, 0.1329, 0.8259], ["Mg", 0.7115, 0.8545, 0.8877], ["Mg", 0.4204, 0.7921, 0.7442], ["O", 0.5085, 0.1786, 0.7931], ["Mg", 0.5572, 0.3514, 0.7617], ["Si", 0.1817, 0.5062, 0.7148], ["Mg", 0.6893, 0.6655, 0.9377], ["Si", 0.8437, 0.4953, 0.8323], ["O", 0.6579, 0.9999, 0.7989], ["O", 0.0375, 0.3517, 0.7019], ["O", 0.6543, 0.1302, 0.8637], ["O", 0.6328, 0.6205, 0.6969], ["O", 0.1848, 0.1149, 0.8953], ["Mg", 0.3263, 0.1656, 0.8087], ["Mg", 0.0241, 0.4139, 0.8766], ["O", 0.9621, 0.6588, 0.7616], ["Mg", 0.0247, 0.2357, 0.7391], ["O", 0.6805, 0.4264, 0.8444], ["Si", 0.179, 0.5335, 0.6469], ["O", 0.3761, 0.1137, 0.8512], ["O", 0.8608, 0.3071, 0.9011], ["Mg", 0.5808, 0.2196, 0.8349], ["O", 0.76, 0.2047, 0.6865], ["Mg", 0.6171, 0.1749, 0.6575], ["O", 0.6697, 0.8316, 0.9603], ["O", 0.7085, 0.4923, 0.7879], ["Si", 0.9825, 0.6503, 0.95], ["Si", 0.2233, 0.0646, 0.8653], ["O", 0.8841, 0.5295, 0.6866], ["O", 0.0838, 0.2819, 0.8637], ["O", 0.8584, 0.1424, 0.6361], ["Mg", 0.4197, 0.9013, 0.8657], ["O", 0.1566, 0.477, 0.9092], ["O", 0.8471, 0.6549, 0.9622], ["O", 0.9959, 0.6376, 0.9162], ["O", 0.374, 0.8021, 0.9027], ["O", 0.6307, 0.7909, 0.7491], ["O", 0.2725, 0.7463, 0.8418], ["O", 0.9093, 0.9866, 0.8682], ["Mg", 0.2126, 0.6751, 0.9252], ["O", 0.9246, 0.9137, 0.7849], ["Mg", 0.4801, 0.8241, 0.6543], ["Mg", 0.0011, 0.9133, 0.8956], ["Si", 0.5445, 0.6549, 0.7702], ["O", 0.4967, 0.5047, 0.7552], ["O", 0.8189, 0.6546, 0.6355], ["Mg", 0.2306, 0.3546, 0.8925], ["O", 0.0285, 0.054, 0.7376], ["O", 0.2495, 0.8066, 0.7569], ["Mg", 0.2764, 0.6552, 0.8072], ["O", 0.6918, 0.3301, 0.6334], ["Mg", 0.8207, 0.4852, 0.8975], ["Mg", 0.8548, 0.7048, 0.7891], ["Mg", 0.42, 0.6774, 0.8781], ["O", 0.6461, 0.8191, 0.6364], ["O", 0.861, 0.9109, 0.6866], ["Mg", 0.3051, 0.0162, 0.657], ["Mg", 0.2038, 0.1826, 0.9408], ["Mg", 0.2749, 0.4061, 0.7762], ["O", 0.1736, 0.5803, 0.6788], ["Si", 0.0979, 0.7156, 0.7416], ["O", 0.6465, 0.2978, 0.9643], ["O", 0.4862, 0.9952, 0.6373], ["O", 0.1314, 0.783, 0.9602], ["Mg", 0.0351, 0.952, 0.705], ["Mg", 0.6881, 0.8133, 0.7088], ["Mg", 0.7467, 0.542, 0.7103], ["Mg", 0.8599, 0.3639, 0.7149], ["O", 0.4021, 0.1943, 0.7371], ["O", 0.4728, 0.1324, 0.6865], ["Mg", 0.5085, 0.8221, 0.9361], ["O", 0.4969, 0.5047, 0.6359], ["O", 0.0223, 0.4989, 0.6345], ["Mg", 0.5142, 0.4954, 0.8937], ["Mg", 0.3513, 0.5025, 0.9447], ["O", 0.9412, 0.5196, 0.8618], ["Mg", 0.6522, 0.1273, 0.7732], ["O", 0.9233, 0.6612, 0.8239], ["O", 0.4025, 0.6584, 0.7778], ["O", 0.5425, 0.6773, 0.9097], ["O", 0.0164, 0.0419, 0.9583], ["O", 0.2015, 0.0389, 0.7796], ["Si", 0.0636, 0.049, 0.7714], ["Mg", 0.3583, 0.0239, 0.7602], ["Mg", 0.2578, 0.3832, 0.8338], ["O", 0.3609, 0.3635, 0.9194], ["Mg", 0.0894, 0.7255, 0.8491], ["O", 0.319, 0.6638, 0.6333], ["Si", 0.0042, 0.1229, 0.8495], ["O", 0.5948, 0.9047, 0.6879], ["O", 0.3532, 0.6312, 0.7142], ["Mg", 0.6629, 0.6584, 0.6549], ["O", 0.9869, 0.5088, 0.9619], ["O", 0.7359, 0.0254, 0.9085], ["O", 0.378, 0.4875, 0.8652], ["O", 0.8629, 0.3875, 0.8117], ["O", 0.2138, 0.4063, 0.7372], ["O", 0.5733, 0.8464, 0.8594], ["Mg", 0.8347, 0.9745, 0.9403], ["Mg", 0.5843, 0.4967, 0.8158], ["Mg", 0.7039, 0.0102, 0.8377], ["O", 0.385, 0.3654, 0.8073], ["O", 0.0891, 0.2052, 0.7804], ["O", 0.1302, 0.896, 0.8684], ["O", 0.3191, 0.1721, 0.6347], ["O", 0.161, 0.3415, 0.9594], ["O", 0.661, 0.4854, 0.9133], ["O", 0.538, 0.0076, 0.9625], ["Mg", 0.3487, 0.3403, 0.6534], ["O", 0.0891, 0.567, 0.7312], ["Mg", 0.0052, 0.3607, 0.94], ["O", 0.223, 0.0669, 0.6905], ["Mg", 0.0707, 0.6958, 0.678], ["Mg", 0.9735, 0.293, 0.7982], ["Mg", 0.4376, 0.504, 0.7152], ["Mg", 0.8351, 0.4989, 0.648], ["Mg", 0.5148, 0.3492, 0.9422], ["O", 0.6117, 0.1665, 0.9183], ["Si", 0.373, 0.1852, 0.7035], ["O", 0.1789, 0.3853, 0.6397], ["Mg", 0.7693, 0.9797, 0.6624], ["O", 0.8705, 0.2715, 0.7584], ["O", 0.1639, 0.8274, 0.642], ["O", 0.0813, 0.7944, 0.7134], ["O", 0.353, 0.1852, 0.9614], ["Mg", 0.7452, 0.9036, 0.7845], ["O", 0.6476, 0.6924, 0.7977], ["O", 0.3985, 0.3375, 0.6926], ["O", 0.8124, 0.1882, 0.9594], ["O", 0.5189, 0.002, 0.7445], ["Mg", 0.8431, 0.4485, 0.7705], ["O", 0.5239, 0.5157, 0.9627]]}, "definitions": "The barrier for holes is the channel's valence edge less the insulator's, and that for electrons is the insulator's conduction edge less the channel's. By our own rule, the glass's valence edge passes over one filled level for every 20 anions, which in oxides usually puts it 0.2 to 0.7 eV under the highest, and with nitrogen can put it further. Its conduction edge passes over up to as many empty levels that are spread over fewer than ten atoms.", "run_times": ["r²SCAN and HSE06 on the channel's crystal (4 atoms): 11 s on 16 vCPUs (Intel Xeon).", "melt, quench and vibrations of the glass with PET-MAD, 6 runs (132 atoms): 2,830 to 3,625 s each on 4 vCPUs (AMD EPYC).", "r²SCAN relaxation of the glass in the DFT code, 6 runs (132 atoms): 139 to 285 s each on 16 vCPUs (AMD EPYC, Intel Xeon).", "levels of the glass in the DFT code, once with HSE06 and twice with dielectric-dependent PBE0, 6 runs (132 atoms): 309 to 537 s each on 16 vCPUs (AMD EPYC, Intel Xeon).", "melt and quench of the insulator on the channel with PET-MAD, 10 runs (309 atoms): 783 to 2,295 s each on 16 vCPUs (AMD EPYC, Intel Xeon).", "r²SCAN relaxation of the stack in the DFT code, 10 runs (399 atoms): 324 to 617 s each on 16 vCPUs (AMD EPYC, Intel Xeon)."]}